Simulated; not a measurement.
{"title": "A matched pair for the selective deposition of HfO₂: Hf(MeCp)₂Me(OMe), with no inhibitor, on Cu(111) and on AlN", "precursor": "Hf(MeCp)₂Me(OMe) [methoxo(methyl)bis(methylcyclopentadienyl)hafnium]", "series": ["Selective deposition: each precursor, with no inhibitor, on two surfaces. The first is bare Cu(111), and the second is AlN(0001), with NH₂ on three in four of the top Al atoms and NH₃ on the rest", "Selective deposition: Hf(MeCp)₂Me(OMe) [methoxo(methyl)bis(methylcyclopentadienyl)hafnium], with no inhibitor, on two surfaces. The first is bare Cu(111), and the second is each member in turn"], "method": "Plane-wave PAW DFT, on periodic slabs. Learned potentials quenched any glass and proposed the poses and paths, and r²SCAN+rVV10 refined the lowest, so it gives the structures, bond lengths and charges. The other functionals' energies are single points on those structures, with hybrids only where the slab has a gap. A lower pose or path may exist, and only a few sorts of first reaction were searched.", "known_errors": "Such calculations failed our test of whether they predict a measured selectivity. A kinetic rule, which we fixed beforehand, turned their energies into a call of growth on one surface, on the other, or with no selectivity. It was right for 22 of 50 published cases (44%), where always saying “no selectivity” is right for 25. Of the 25 selective cases it got 6 and had 3 backwards, and it called 9 of the other 25 selective. Where all the functionals agreed it was right for 19 of 38. On 24 further cases it got 11, as does that same guess. This tests the slabs, the energies and that rule together, and says nothing of any one energy's accuracy. The simpler comparisons of rates that are given here weren't tested themselves, and neither they nor the methods' agreement should be read as a forecast of whether or where a film grows. Each surface is one small, ideal patch, which is taken to stay as it is. A rate is that of the most reactive site that was found, however scarce, so a face with few such sites can seem as reactive as one with many. Steps, grain boundaries, dirt, later reactions, the precursor's decomposition in the gas and the growth of nuclei are left out, so a ratio of first steps' rates isn't a film's selectivity. This method's transition states missed our check against measurements: r²SCAN+rVV10 put 18 of 19, mostly of small molecules on silicon and metals, lower against the gas than experiments do, and was off by 0.38 eV on average (76% of their mean size, or 3.7 decades in a rate at 250 °C), and rev-vdW-DF2 by 0.30 eV (59%). A second check judged r²SCAN+rVV10's mean errors by pass marks that we fixed beforehand. Its measurements are mostly of small molecules, and its desorptions mostly of weakly bound ones, near 200 K. The 55 free-energy barriers to desorption from metals were 22% off, mostly too high, which passes, but is no better than guessing one value for all (rev-vdW-DF2 was 30% off, mostly too low, and misses). Without Au and Ag r²SCAN+rVV10's error is 32%, which would miss. The 31 on bare oxides and graphite were 18% off, which passes (rev-vdW-DF2 was 29% off, and misses). The 20 prefactors of desorption were 1.5 decades off, mostly too high, which only just passes, but is no better than guessing one value for all. The 16 free-energy barriers to a first reaction on metals were 26% off, mostly too low, which misses (rev-vdW-DF2 was 26% off, mostly too low, and misses). The 14 free-energy barriers to a layer's decomposition on metals were 51% off, mostly too high, which misses, and is no better than guessing one value for all (rev-vdW-DF2 was 50% off, and misses). The worst was four times too high, in a perfect layer that left its fragments no free site, and 3 more layers gave no value. The 10 chances that a precursor reacts at a collision were 4.2 decades off, too high in 8, which misses, and is no better than guessing one value for all (rev-vdW-DF2 was 4.0 decades off, too high in 8, and misses). About half of those references are our estimates from the dose that saturates a face, whereas the calculation is for its best site. The 12 chances that H₂ or CH₄ reacts at a collision with a metal were 1.6 decades off, too high in 12, which passes (rev-vdW-DF2 was 1.0 decades off, too high in 10, and passes). The 43 full layers' densities were 27% off, which misses. On metals the outcome was right for 42 of 43 molecules that react on heating, and 18 of 27 that leave whole, which misses. Another 5 of its slowest cases hadn't ended. No rate was checked for a precursor of Mo, Ru or Hf, on a native oxide, or for any precursor on a layer.", "definitions": "Energies are electronic ones, in eV, with no zero-point term. A binding energy, a top and a reaction energy count from the surface and the molecule apart, and are negative where they lie lower. A reaction's top is its highest saddle, or what stands in for one, and its products may lie higher still. Its barrier is that top above the whole molecule's bound state, as it's given. No barrier was searched between that state and the gas or a path's start, so the desorption barrier is taken as the binding's size. A reaction's values are those of the site where its path was followed, and its product may lie lower at another. A table of the fastest reaction's rates takes each method's own fastest at each temperature. A star marks what is bound to the surface, and ·H a molecule or ligand that has taken up a hydrogen.", "rates": {"about": "Rates are by transition-state theory, from each named method's energies on r²SCAN+rVV10's structures, with a value for each temperature. The spread is the range of the methods' logarithms. rev-vdW-DF2 and optB88-vdW are close kin, so their agreement shows little. Gases are ideal, with their translation, rigid rotation, symmetry number and spin. Calculated vibrations are r²SCAN+rVV10's harmonic ones, of the whole molecule and of the surface's light atoms that it engages. A small imaginary one counts as real, and any under 50 cm⁻¹ is raised to that. Estimated vibrations come from a rule of ours, which turns a gas's rigid motions into soft vibrations and is fitted to calculated ones, so their prefactors are only typical ones. On 919 calculated states, most of them outside that fit, it misses the free energy's thermal part by 12% on average (about 13-fold in a rate at 280 °C), and by far more with bulky ligands, so it's shifted to match a like calculated state where there is one. Every site is taken to cover 0.2 nm², to match the calculated one, to ignore its neighbours and to trap each molecule that strikes it while it's empty. Desorption follows from that by detailed balance. “At once” marks a constant over kT/h, about 10¹³ s⁻¹, where this theory fails and no spread is given. A reaction's rate is how fast an unreacted site is converted for good, if that were its only reaction. A product can fall back until its by-product leaves, or until a further step uses it up, which is assumed to take a second. Only the time that a site spends unreacted is counted, so a rate can exceed that step's. An H atom that splits off an arriving molecule on a metal is assumed not to return. The rate includes the wait for a molecule, so it can't exceed the collisions, and methods that all reach that limit may still differ on the barrier. Tunnelling, other conformers and a weakly bound molecule's free gliding are left out, so the spread isn't the whole error. These are single steps on an ideal face, and not rates of growth.", "celsius": [150, 250, 350], "pressures_Pa": {"precursor": 10}}, "surfaces": {"Cu(111)": {"is": "bare Cu(111)", "work_function_eV": {"r²SCAN+rVV10": 4.94}}, "AlN": {"is": "AlN(0001), with NH₂ on three in four of the top Al atoms and NH₃ on the rest", "note": "The slab is undoped, so the field of the crystal's spontaneous polarisation isn't screened by carriers. Its lowest empty level lies at its back, which narrows its gap and can take an adsorbate's electron.", "slab's_band_edges_from_the_vacuum_eV": {"r²SCAN+rVV10": {"highest_filled": -5.23, "lowest_empty": -2.34}, "HSE06-D3(BJ)": {"highest_filled": -5.87, "lowest_empty": -2.4}}}}, "precursor_on_the_clean_surfaces": {"Cu(111)": {"cell": "1.48 nm², 108 atoms before the gas, 3×3 k-points and 540 eV", "whole_molecule": {"held_by": "no bond or hydrogen bond, going by distances", "shortest_distances_Å": {"its H to the face's Cu": 1.98}, "bader_charge_of_the_bound_molecule_e": 0.03, "binding_energy_eV": {"r²SCAN+rVV10": -1.19, "rev-vdW-DF2": -0.87, "optB88-vdW": -1.08, "spread": "0.32 eV (27%)"}, "vibrations": "calculated", "desorption": {"log10_prefactor_per_second_at_250_C": 18.1, "log10_rate_constant_per_second": {"r²SCAN+rVV10": [4.6, 7.2, 9.0], "rev-vdW-DF2": [8.3, 10.2, 11.5], "optB88-vdW": [5.9, 8.3, 9.8], "spread": [3.7, 3.0, 2.5]}}}, "fastest_reaction_by_r²SCAN+rVV10_at_250_C": {"equation": "Hf(MeCp)₂Me(OMe) → C₁₄H₁₉HfO* + H*, by C–H scission", "doubts": ["Some of these results are doubtful; see the notes after them."], "sort": "scission of one of its C–H bonds", "lengths_at_its_top_Å": {"C–H, parting": 1.7}, "bader_charge_of_the_gas's_atoms_at_its_end_e": -0.62, "barrier_eV": {"r²SCAN+rVV10": 1.13, "rev-vdW-DF2": 1.34, "optB88-vdW": 1.42, "spread": "0.29 eV (26%)"}, "reaction_energy_eV": {"r²SCAN+rVV10": -1.23, "rev-vdW-DF2": -0.53, "optB88-vdW": -0.6, "spread": "0.70 eV (57%)"}, "vibrations": "calculated", "log10_prefactor_per_second_at_250_C": 10.9, "notes_on_the_results": {"doubts": ["By r²SCAN+rVV10 at 250 °C its H could return within a second, so its rate holds only if that H is carried off.", "Its reaction energy is that of a lower form of the product, to which no way was calculated."]}}, "log10_rate_of_the_fastest_reaction_per_site_per_second": {"r²SCAN+rVV10": [-1.3, -1.9, -2.1], "rev-vdW-DF2": [-7.6, -6.8, -6.2], "optB88-vdW": [-6.1, -5.6, -5.2], "spread": [6.3, 4.9, 4.1]}, "other_reactions": [{"equation": "Hf(MeCp)₂Me(OMe) → Hf(MeCp)₂(OMe)* + Me*", "doubts": ["Some of these results are doubtful; see the notes after them."], "r²SCAN+rVV10": {"reaction_energy_eV": -1.2}, "notes_on_the_results": {"doubts": ["Its top is a constrained structure, and no saddle.", "At 250 °C its product mostly falls back."]}}]}, "AlN": {"cell": "1.00 nm², 144 atoms before the gas, 1×1 k-points and 540 eV", "whole_molecule": {"held_by": "no bond or hydrogen bond, going by distances", "shortest_distances_Å": {"its H to the face's N": 2.5}, "bader_charge_of_the_bound_molecule_e": -0.03, "binding_energy_eV": {"r²SCAN+rVV10": -0.82, "rev-vdW-DF2": -0.72, "optB88-vdW": -1.04, "HSE06-D3(BJ)": -0.91, "ωB97M-V": -0.94, "spread": "0.32 eV (39%)"}, "vibrations": "calculated", "desorption": {"log10_prefactor_per_second_at_250_C": 18.1, "log10_rate_constant_per_second": {"r²SCAN+rVV10": [9.5, 11.2, 12.3], "rev-vdW-DF2": [10.7, 12.1, 13.1], "optB88-vdW": [6.9, 9.1, 10.5], "HSE06-D3(BJ)": [8.5, 10.4, 11.6], "ωB97M-V": [8.2, 10.1, 11.4], "spread": [3.8, 3.0, 2.6]}}}, "fastest_reaction_by_r²SCAN+rVV10_at_250_C": {"equation": "N–H* + Hf(MeCp)₂Me(OMe) → N–Hf(MeCp)₂(OMe)* + CH₄", "doubts": ["Its top is the highest structure on the lowest way through all that DFT's search calculated, and may be no true saddle.", "Some of these results are doubtful; see the notes after them."], "sort": "exchange of its Me with the face's N–H", "lengths_at_its_top_Å": {"N–H, parting": 1.64, "Hf–C, parting": 2.44, "H–C, forming": 1.25, "Hf–N, forming": 3.91}, "barrier_eV": {"r²SCAN+rVV10": 2.15, "rev-vdW-DF2": 2.11, "optB88-vdW": 2.15, "HSE06-D3(BJ)": 2.29, "spread": "0.18 eV (8%)"}, "reaction_energy_with_the_by_product_in_the_gas_eV": {"r²SCAN+rVV10": 0.13, "rev-vdW-DF2": 0.24, "optB88-vdW": -0.06, "HSE06-D3(BJ)": 0.07, "spread": "0.30 eV (231%)"}, "the_same_with_the_product_settled_to_a_lower_form_which_the_rates_do_not_use_eV": {"r²SCAN+rVV10": 0.0, "rev-vdW-DF2": 0.12, "optB88-vdW": -0.18, "HSE06-D3(BJ)": -0.05, "spread": "0.30 eV"}, "desorption_barrier_of_the_by_product_eV": {"r²SCAN+rVV10": 0.25, "rev-vdW-DF2": 0.24, "optB88-vdW": 0.33, "HSE06-D3(BJ)": 0.26, "spread": "0.09 eV (36%)"}, "vibrations": "calculated", "log10_prefactor_per_second_at_250_C": 11.4, "notes_on_the_results": {"doubts": ["An approximate top stands in for its transition state, so its rate is rough."]}}, "log10_rate_of_the_fastest_reaction_per_site_per_second": {"r²SCAN+rVV10": [-18.6, -15.6, -13.5], "rev-vdW-DF2": [-19.3, -16.1, -14.0], "optB88-vdW": [-15.9, -13.5, -11.7], "HSE06-D3(BJ)": [-19.2, -16.1, -13.9], "spread": [3.4, 2.6, 2.3]}, "other_reactions": [{"equation": "N–H* + Hf(MeCp)₂Me(OMe) → N–Hf(MeCp)₂Me* + MeOH, with that N pulled off the face, so that the unit has no bond to the face", "doubts": ["Some of these results are doubtful; see the notes after them."], "r²SCAN+rVV10": {"reaction_energy_with_the_by_product_in_the_gas_eV": 1.76}, "notes_on_the_results": {"doubts": ["A stretch of its way has no located saddle, and a higher one may lie there.", "Its product is a neutral HfC₁₃H₁₉N with no bond to the face, which could desorb. That wasn't calculated, so its rate isn't that of anything's staying, and leaves out any escape before that product falls back."]}}]}}, "comparison": {"about": "These are calculated steps on ideal slabs, and no forecast of whether or where a film grows, even where the methods agree. A rule that we built on such steps called 22 of 50 published cases of selective deposition rightly (44%), where always saying “no selectivity” gets 25. What follows comes from the same states as the rates above. The precursor's uptake is how often an empty site gains it for at least a second. Where the bound molecule stays that long, every collision is assumed to count, less any that a calculated saddle before that state turns back. Otherwise it's the collisions times the chance of its likeliest reaction that leaves its central atom there. It has a range where a product can fall back or carry that atom off, or where the whole molecule, if it ignored its neighbours, would fill most sites but leaves within a second, as the further step that uses that state up takes a second or no time. Where r²SCAN+rVV10 has a by-product leave within that second, its calculated exit is the further step, and gives no range.", "log10_of_the_precursor's_uptake_on_Cu(111)_over_that_on_AlN": {"r²SCAN+rVV10": ["17.4 to 22.6", "13.7 to 18.7", "11.5 to 15.7"], "rev-vdW-DF2": ["11.7 to 19.9", "9.3 to 16.0", "7.8 to 13.4"], "optB88-vdW": ["9.8 to 18.0", "7.8 to 14.5", "6.5 to 12.1"], "spread": [7.6, 5.9, 5.0]}, "at_250_C": "By r²SCAN+rVV10, on Cu(111) the precursor is taken up by reacting (Hf(MeCp)₂Me(OMe) → C₁₄H₁₉HfO* + H*, by C–H scission), at about 10^-2 s⁻¹, or at very roughly 10^3 s⁻¹ if the product of another path (Hf(MeCp)₂Me(OMe) → Hf(MeCp)₂(OMe)* + Me*), which can fall back, is used up at once. On Cu(111) that holds only if the H that it loses doesn't return. On AlN the precursor is taken up by reacting (N–H* + Hf(MeCp)₂Me(OMe) → N–Hf(MeCp)₂(OMe)* + CH₄), at under 10^-10 s⁻¹. On AlN the top is approximate, so the rate is rough. Its calculated uptake is at least tenfold faster on Cu(111) by all 3 methods."}, "run_times": {"about": "Measured hours of all the calculations that this pair draws on, most of which other records share. A card is a GPU.", "programs": ["dft", "dft", "PET-MAD-S 1.6.0", "dft-python", "simple-dftd3 1.7"], "r²SCAN+rVV10": {"core_hours": 1779.42}, "rev-vdW-DF2": {"core_hours": 75.16}, "optB88-vdW": {"core_hours": 63.03}, "HSE06-D3(BJ)": {"core_hours": 26.42, "card_hours": 0.01}, "ωB97M-V": {"core_hours": 33.47, "card_hours": 0.01}, "searches, and other runs": {"core_hours": 290.13, "card_hours": 0.11}}}